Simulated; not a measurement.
{"formula": "ScCu9In2", "space_group": "R-3m", "property": "Bader charges", "method": {"name": "r²SCAN, with Bader's analysis of the density", "program": "our DFT code", "known_error": "In our tests on over 100 crystals, our DFT code's and VASP's mean charges of an element differed by 0.01 e in the median, and by about 0.3 e at most, in perchlorates, where our DFT code's match a calculation with all the electrons."}, "notes": ["Sites are numbered by element in the order of the structure's list, and are given only where an element's atoms differ by 0.05 e or more.", "A Bader charge is not an oxidation state: in a salt it's usually smaller, and in an alloy it also counts how the atoms share the space.", "Our own script averages the atoms' charges, and gives any maximum of the density on a bond between two like atoms of a non-metal or metalloid to those atoms.", "Electrons between the atoms, as in an electride, count as an atom's unless the density has a maximum there."], "values": {"mean_charges_e": {"Sc": 1.65, "Cu": -0.26, "In": 0.33}, "charges_of_unlike_sites_e": {"Cu1": -0.19, "Cu2": -0.35, "Cu3": -0.24}, "mean_basin_volumes_Å3": {"Sc": 11.7, "Cu": 13.4, "In": 18.3}}, "structure": {"cell": {"a": 4.939, "c": 23.996}, "sites": [["Sc", "3a", 0, 0, 0], ["Cu", "3b", 0, 0, 0.5], ["Cu", "6c", 0, 0, 0.3336], ["Cu", "18h", 0.1653, 0.8347, 0.2502], ["In", "6c", 0, 0, 0.1392]], "relaxed_in": "r²SCAN", "starting_structure": "a calculated one from the Alexandria database"}, "ground_state": {"method": "r²SCAN", "program": "our DFT code", "energy_above_hull_meV_per_atom": 56, "magnetic_order": "none"}, "run_times": {"this_property": ["Our DFT code, r²SCAN single point with Bader charges (12 atoms, 500 k-points): 33 s on 4 vCPUs (AMD EPYC)."]}}